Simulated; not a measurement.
{"formula": "CaAu5", "space_group": "F-43m", "property": "optical response and colour of a metal", "method": {"name": "r²SCAN", "program": "our DFT code", "known_error": "In our tests on 21 metals, its reflectance near 633 nm missed the measured one by 4 percentage points in the median, but by 19 to 28 in copper, TiN and AuAl₂, and in an earlier test by 38 in VN."}, "notes": ["The spectrum is that of independent particles, without local fields or spin–orbit coupling. The free electrons' damping isn't calculated, but taken as 0.1 eV. The transitions between bands are smeared by 0.1 eV, and their lifetimes, which would smooth peaks and dips, are left out.", "A reflectance is a flat surface's at normal incidence, and the colour is that of its mirror reflection in daylight. They and ε are means over polarisations. The film is free-standing and has that mean ε, and the sunlight is AM1.5G. The sphere is far smaller than the wavelength, and a value for a range is a mean over photon energy. The dip is the lowest clear local minimum from 390 to 750 nm, and its place is only rough.", "r²SCAN puts the filled d bands of Au too high, so any transitions from them begin too low, in a true metal by some tenths of an eV.", "The lowest plasmon is taken as the first energy at which ε₁ rises through zero with an ε₂ under 2, or under 5 if that zero is sharp."], "caution": "The crystal's structure or ground state is in some doubt; see the notes after the results.", "values": {"unscreened_plasma_energy_of_free_electrons_eV": 4.53, "lowest_plasmon_eV": null, "interband_onset_eV": null, "reflectance_percent": {"450 nm": 58, "550 nm": 54, "633 nm": 62, "650 nm": 63}, "permittivity_at_633_nm": {"ε1": -7.8, "ε2": 16}, "dip_in_reflectance": {"wavelength_nm": 520, "reflectance_percent": 52}, "interband_ε2": {"0.5 eV": 89, "0.75 eV": 28, "1 eV": 22, "1.25 eV": 24, "1.5 eV": 39, "2 eV": 16, "3 eV": 8.9, "5 eV": 4.2}, "plasmonic_quality_−ε1/ε2_at_633_nm": 0.48, "colour_CIELAB": {"L*": 79, "a*": 5, "b*": -1, "C*": 6}, "sunlight_absorbed_by_an_opaque_piece_percent": 38, "daylight_through_a_10_nm_film_percent": 28, "absorption_of_a_small_sphere_in_water_um2_per_um3": {"400 to 700 nm": 20, "700 to 1350 nm": 4.9}, "mean_interband_ε2_from_800_to_2500_nm": 33}, "structure": {"cell": {"a": 7.794}, "sites": [["Ca", "4a", 0, 0, 0], ["Au", "4c", 0.25, 0.25, 0.25], ["Au", "16e", 0.6247, 0.6247, 0.6247]], "relaxed_in": "r²SCAN", "starting_structure": "a calculated one from the Materials Project"}, "ground_state": {"method": "r²SCAN", "program": "our DFT code", "energy_above_hull_meV_per_atom": 1, "magnetic_order": "none"}, "notes_on_the_results": {"notes": ["The mean ε₁ first rises through zero at 1.17 eV, but with an ε₂ of 23 that is too damped to count as a plasmon. The mean ε has no plasmon up to 22 eV.", "Up to 8 eV, the mean ε₂ of the transitions between bands has local peaks of 100 at 0.4 eV and 39 at 1.5 eV. It is already over 1 at 0.3 eV, the lowest energy that is looked at, so no onset is given.", "Between 0.5 and 5 eV, a small sphere of it in water absorbs with its most prominent peak at 4.84 eV, where its cross-section for each volume is 95 μm² per μm³ and ε is −1.4 + 4.4i. The sphere's plasmon needs ε₁ near −3.5 and a small ε₂.", "The remaining notes are on the crystal's structure and ground state.", "Only estimates put some other structures of this formula higher, so one may still be lower. They rest partly on a stored DFT result in VASP's r²SCAN+rVV10, shifted by a fit to the scale of our DFT code's r²SCAN, and partly on a structure that a learned potential relaxed, and DFT didn't."]}, "run_times": {"this_property": ["Our DFT code, r²SCAN single point with independent-particle optics (6 atoms, 8×8×8 k-mesh, 40 empty bands): 15 min on 4 vCPUs (AMD EPYC)."]}}